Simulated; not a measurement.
{"formula": "CmIn", "space_group": "P4/mmm", "property": "orbital make-up of the electronic states", "method": {"name": "r²SCAN, with Löwdin's projections of the states", "program": "our DFT code", "known_error": "In our tests on 61 crystals, our DFT code and VASP agreed within 0.05 eV on a centre and 1 point on a share nine times in ten, but another choice of orbitals often changes a share by 10 to 60% of itself, and typically moves a centre by 0.1 eV, or by 0.3 for an early metal's d and 0.7 for a metal's p."}, "notes": ["Our DFT code projects the states on free atoms' orbitals, made orthogonal by Löwdin's method, and our own script averages over energy, so counts and shares are approximate.", "A shell's centre is the mean energy of the middle 80% of its filled states, over all its element's atoms, and its marks are the means around their 10% and 90% points. Its count includes its share of the bonds, so a formally empty shell has one too.", "Energies are from the Fermi level, and states are counted down to −12 eV, or −17 for Cm 6d, In 5s and In 5p. A shell may have gaps between its marks, so its centre is a mean and needn't be a level. Weight in a distant band can pull a mark far out, and the centre too.", "In reality the 5f states of Cm are much changed by spin–orbit coupling and by correlation, which are left out, so their figures are only a rough guide.", "Densities of states are of both spins, and are converged to about 5%, except beside narrow peaks and in dips. Those at the Fermi level are averaged over about 0.1 eV, so beside a steep edge they take in its tail.", "The rest of the states lies in shells that aren't named, such as most elements' outer s, or in no orbital, as between the atoms. Most metals' empty p shells aren't projected on, so their neighbours' counts and shares take in part of that weight.", "The d shell of Cm is wide enough to take in part of the neighbours' states, so its weight in the filled states and at the Fermi level can be too high.", "These states are calculated without spin–orbit coupling, which would split In 5p.", "The remaining notes are on the crystal's structure and ground state.", "Nearly all the compounds of Cm from which the hull is built are copies of like elements' compounds, so a missing competing phase is likelier than usual.", "r²SCAN can choose the wrong magnetic order in a metal."], "structure": {"cell": {"a": 3.443, "c": 4.607}, "sites": [["Cm", "1a", 0, 0, 0], ["In", "1d", 0.5, 0.5, 0.5]], "relaxed_in": "r²SCAN", "starting_structure": "a calculated one, made by putting other elements into a structure from the Materials Project or the Crystallography Open Database, with its cell estimated from like compounds, by learned potentials and a fit to DFT's volumes"}, "values": {"filled_shells": {"Cm 6d": {"electrons_per_atom": 2.3, "centre_eV": -1.97, "lower_mark_eV": -5.5, "upper_mark_eV": -0.4}, "Cm 5f": {"electrons_per_atom": 7.1, "centre_eV": -3.78, "lower_mark_eV": -3.9, "upper_mark_eV": -3.6}, "In 5s": {"electrons_per_atom": 1.1, "centre_eV": -5.42, "lower_mark_eV": -7.1, "upper_mark_eV": -2.4}, "In 5p": {"electrons_per_atom": 2.0, "centre_eV": -1.97, "lower_mark_eV": -5.4, "upper_mark_eV": -0.4}}, "states_at_the_fermi_level_per_eV_per_atom": 0.66, "mean_states_per_eV_per_atom_in_ranges_from_the_fermi_level": {"−1.5 to 0 eV": 0.76, "−0.3 to 0 eV": 0.61, "0 to 0.3 eV": 0.63, "0 to 1.5 eV": 1.42}, "shares_at_the_fermi_level_percent": {"Cm 6d": 54, "In 5p": 29, "Cm 5f": 10, "In 5s": 3, "the rest": 4}, "states_at_the_fermi_level_per_eV_per_atom_of_its_element": {"Cm 6d": 0.72, "Cm 5f": 0.13, "In 5s": 0.034, "In 5p": 0.39}}, "ground_state": {"method": "r²SCAN", "program": "our DFT code", "energy_above_hull_meV_per_atom": 0, "magnetic_order": "antiferromagnetic"}, "notes_on_the_results": {"notes": ["Within 1.5 eV of the Fermi level the density of states, per eV and atom and averaged over about 0.1 eV, is highest (6.10) at the upper end of that range. Within 1.5 eV of the Fermi level it is lowest (0.26) at +0.80 eV."]}, "run_times": {"this_property": ["Our DFT code, r²SCAN single point with density of states (4 atoms, 400 k-points, 2,527-point k-mesh for the density of states, spin-polarised): 33 s on 4 vCPUs (Intel Xeon)."]}}